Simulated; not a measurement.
{"formula": "CaB4S7", "space_group": "Pmn2_1", "property": "Bader charges", "method": {"name": "r²SCAN, with Bader's analysis of the density", "program": "our DFT code", "known_error": "In our tests on over 100 crystals, our DFT code's and VASP's mean charges of an element differed by 0.01 e in the median, and by about 0.3 e at most, in perchlorates, where our DFT code's match a calculation with all the electrons."}, "notes": ["Sites are numbered by element in the order of the structure's list, and are given only where an element's atoms differ by 0.05 e or more.", "A Bader charge is not an oxidation state: in a salt it's usually smaller, and in an alloy it also counts how the atoms share the space.", "Our own script averages the atoms' charges, and gives any maximum of the density on a bond between two like atoms of a non-metal or metalloid to those atoms.", "The remaining notes are on the crystal's structure and ground state.", "The gap in r²SCAN is typically 20 to 30% too narrow, by our tests."], "values": {"mean_charges_e": {"Ca": 1.6, "B": 1.63, "S": -1.16}, "charges_of_unlike_sites_e": {"S1": -1.14, "S2": -1.19, "S3": -1.18, "S4": -1.12}, "mean_basin_volumes_Å3": {"Ca": 14.8, "B": 3.7, "S": 22.9}}, "structure": {"cell": {"a": 13.165, "b": 5.469, "c": 5.27}, "sites": [["Ca", "2a", 0, 0.1569, 0], ["B", "4b", 0.1228, 0.6694, 0.3721], ["B", "4b", 0.2475, 0.1744, 0.389], ["S", "2a", 0, 0.8238, 0.4878], ["S", "4b", 0.1232, 0.3328, 0.4668], ["S", "4b", 0.1255, 0.7124, 1.0106], ["S", "4b", 0.2402, 0.8385, 0.5111]], "relaxed_in": "r²SCAN", "starting_structure": "a calculated one from the Alexandria database"}, "ground_state": {"method": "r²SCAN", "program": "our DFT code", "energy_above_hull_meV_per_atom": 43, "magnetic_order": "none"}, "run_times": {"this_property": ["Our DFT code, r²SCAN single point with Bader charges (24 atoms, 100 k-points): 63 s on 4 vCPUs (AMD EPYC)."]}}